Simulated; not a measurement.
{"formula": "Ba2Nb5O9", "space_group": "P4/mmm", "property": "thermal expansion", "method": {"name": "the quasi-harmonic approximation to first order (Grüneisen's relation), by finite displacements in r²SCAN", "program": "The DFT code for the forces and stresses, with our own scripts for the phonons and their sums", "known_error": "In our test of r²SCAN on 24 metals, mostly elements, the mean coefficient near 300 K was typically 10% from the measured one, and nine in ten were within 27%, while along an axis r²SCAN and PBEsol differed by up to 7 × 10⁻⁶/K in seven metals, and by 17 in a layered one."}, "notes": ["The phonons are frozen waves at one special wavevector, in a supercell of 64 atoms, with the crystal pulled and pushed by up to 0.8%.", "The modes and the stiffness are kept as at 0 K, so above 300 K a real crystal's coefficient usually rises further than these do.", "The full quasi-harmonic approximation, which lets the crystal soften as it swells and here, as a simplification, takes each frequency as a straight line in the strain, is no surer than the first order.", "The listed modes are at the volume of 0 K, and their Grüneisen parameters are for pressure from all sides. A single mode's is less sure than a group's, above all at a low frequency.", "In a metal the axes are much less sure than their mean.", "Left out are defects, melting and other changes of phase, and any anharmonicity beyond the modes' shift with strain.", "A mean coefficient is over the directions, and at one temperature unless a range is named. The bulk moduli are Reuss's bound. Those at 0 and 300 K are the static lattice's at those temperatures' volumes, so they have only the softening that comes from swelling. The modes are grouped by frequency, and their Grüneisen parameters are weighted by heat capacity. Those, the thermal pressures and any compliances are at the volume of 0 K with zero-point motion, and the mean coefficient is the thermal pressure over three times the modulus there.", "Wavevectors q are in the reciprocal axes of the conventional cell."], "structure": {"cell": {"a": 4.179, "c": 12.246}, "sites": [["Ba", "2g", 0, 0, 0.1681], ["Nb", "1c", 0.5, 0.5, 0], ["Nb", "2e", 0, 0.5, 0.5], ["Nb", "2h", 0.5, 0.5, 0.337], ["O", "1b", 0, 0, 0.5], ["O", "2f", 0, 0.5, 0], ["O", "2h", 0.5, 0.5, 0.1606], ["O", "4i", 0, 0.5, 0.3273]], "relaxed_in": "r²SCAN", "starting_structure": "a measured one from the Crystallography Open Database"}, "values": {"mean_linear_expansion_at_300_K_1e-6_per_K": 7.2, "expansion_by_axis_at_300_K_1e-6_per_K": {"a": 7.1, "b": 7.1, "c": 7.3}, "thermal_pressure_by_axis_at_300_K_MPa_per_K": {"a": 4.3, "b": 4.3, "c": 3.7}, "compliances_at_0_K_per_TPa": {"S11 + S12": 2.32, "S13": -0.76, "S33": 3.75}, "mean_linear_expansion_by_temperature_1e-6_per_K": {"100 K": 3.5, "200 K": 5.9, "300 K": 7.2, "400 K": 7.8, "500 K": 8.1, "700 K": 8.4, "1000 K": 8.6, "1300 K": 8.7}, "mean_linear_expansion_from_300_to_1000_K_1e-6_per_K": 8.2, "fully_quasi_harmonic_expansion_at_300_K_1e-6_per_K": 7.4, "mean_gruneisen_parameter_at_300_K": 1.6, "mean_frequency_by_third_of_the_modes_cm-1": {"lowest": 144, "middle": 287, "highest": 511}, "gruneisen_parameter_by_third_of_the_modes": {"lowest": 2.1, "middle": 1.0, "highest": 1.7}, "part_of_mean_expansion_by_third_of_the_modes_1e-6_per_K": {"lowest": 3.7, "middle": 1.5, "highest": 2.0}, "thermal_pressure_at_300_K_MPa_per_K": 4.0, "zero_point_swelling_percent_of_volume": 0.57, "volume_at_300_K_Å3_per_atom": 13.5, "density_at_300_K_g_per_cm3": 6.79, "static_bulk_modulus_GPa": 192, "bulk_modulus_at_0_K_GPa": 187, "bulk_modulus_at_300_K_GPa": 184, "heat_capacity_at_constant_pressure_at_300_K_J_per_K_mol_atoms": 20.5, "specific_heat_at_300_K_J_per_g_K": 0.372, "electrons_part_of_heat_capacity_J_per_K_mol_atoms": 0.1, "calculated_wavevectors": [{"at": "q = (1/4, 1/4, 1/4)", "modes_as_cm-1_and_gruneisen_parameter": [[82, 2.7], [85, 2.7], [92, 2.5], [95, 3.2], [95, 2.6], [98, 2.5], [118, 1.8], [150, 2.0], [159, 1.7], [162, 1.3], [173, 2.26], [183, 2.13], [187, 1.96], [195, 1.5], [213, 1.65], [213, 1.15], [221, 1.7], [226, 1.23], [243, 1.84], [244, 1.1], [255, 1.49], [260, 1.4], [269, 0.73], [292, 0.87], [292, 0.43], [294, 0.59], [299, 0.91], [305, -0.07], [309, 1.21], [356, 0.48], [365, 0.6], [367, 0.51], [377, 1.15], [403, 0.6], [464, 1.41], [470, 2.19], [477, 2.13], [489, 1.3], [489, 1.16], [505, 1.2], [513, 2.31], [524, 2.21], [535, 2.32], [552, 2.04], [559, 2.19], [587, 1.86], [593, 1.87], [632, 2.21]]}]}, "measured": ["Measured: volume 13.29 Å³/atom (diffraction)."], "ground_state": {"method": "r²SCAN", "program": "dft", "energy_above_hull_meV_per_atom": 0, "magnetic_order": "none"}, "notes_on_the_results": {"notes": ["As a check, a set that samples the zone more coarsely (one special wavevector, in a supercell of 32 atoms) gives a mean coefficient of 7.3 × 10⁻⁶/K and a mean Grüneisen parameter of 1.63. Along an axis the two sets' coefficients differ by up to 0.3 × 10⁻⁶/K. Both sets were chosen by the learned potentials PET-OMAD and PET-OMat, which give 7.9 and 8.7 × 10⁻⁶/K for the mean coefficient, on structures that the potentials relaxed and DFT didn't.", "In the coarser set of wavevectors, the Grüneisen parameters of the groups of modes differ by up to 0.20, and their mean frequencies by up to 3%.", "Modes with a negative Grüneisen parameter cancel under 1% of what the rest adds to the mean coefficient. In the coarser set that share is 0%.", "In DFT the crystal has no imaginary mode at the wavevectors that were calculated for these numbers, near the volume that zero-point motion gives it. The electrons are smeared by 0.25 eV, which can hide an instability that comes from states near the Fermi level. The crystal is stable throughout the zone in the learned potentials PET-OMAD and PET-OMat, on structures that the potentials relaxed and DFT didn't. But in the learned potential PET-MAD, which relaxes the structure in place of DFT, the crystal has an imaginary mode of 52i cm⁻¹ at rest or under a slight strain. None of the distortions that DFT tried, frozen in with nothing relaxed, lowers its energy noticeably. If it has a very soft mode after all, so few wavevectors miss what that adds.", "A separate calculation of its harmonic spectrum, by frozen waves, found no imaginary mode at its own wavevectors."]}, "run_times": {"this_property": ["The learned potential PET-OMAD, relaxation, and quasi-harmonic phonons in supercells (16-atom unit cell): 2.5 min on 4 vCPUs (AMD EPYC).", "The learned potential PET-MAD, relaxation, and quasi-harmonic phonons in supercells (16-atom unit cell): 4.2 min on 4 vCPUs (AMD EPYC).", "The learned potential PET-OMat, relaxation, and quasi-harmonic phonons in supercells (16-atom unit cell): 2.4 min on 4 vCPUs (AMD EPYC).", "The learned potential PET-MAD, search for soft phonons and shears in small supercells, with nothing relaxed (16-atom unit cell, 6 irreducible q-points): 69 s on 4 vCPUs (AMD EPYC).", "The learned potential PET-OMat, search for soft phonons and shears in small supercells, with nothing relaxed (16-atom unit cell, 6 irreducible q-points): 40 s on 4 vCPUs (AMD EPYC).", "r²SCAN single point, 96 runs: from 9 s (32 atoms, 196 k-points) to 1.8 min (64 atoms, 36 k-points) on 16 vCPUs (AMD EPYC), summing to 88 min.", "r²SCAN single point, 18 runs (16 atoms, 243 k-points): 13 to 28 s each on 4 vCPUs (AMD EPYC), summing to 6.7 min.", "Together these used 25 vCPU-hours."]}}